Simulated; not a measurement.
{"material": "amorphous Sb₂₀As₁₀Se₅₃Te₁₇", "nominal_atomic_percent": {"As": 10.0, "Sb": 20.0, "Se": 53.0, "Te": 17.0}, "how_its_cells_were_made": "A learned potential (a NEP) cooled 6 melts of about 100 atoms (starting temperature 1200 K) at 0.7 K/ps, under 0.3 GPa, and another, PET-MAD, annealed them. VASP, in r²SCAN+rVV10 without spin, then relaxed each glass's atoms and volume at 0 K. The melts were cooled under a load, which was chosen to bring six trial glasses near their measured densities. So fast a quench leaves more disorder than a real glass has, and the composition may really crystallise or unmix.", "cell": "Number 3 of 6. One cell's values scatter about the glass's.", "atoms_in_the_cell": {"As": 10, "Sb": 20, "Se": 53, "Te": 17}, "structure": {"method": "A learned potential's quench, last relaxed in r²SCAN+rVV10 by our DFT code.", "cubic_cell_side_angstrom": 14.557, "positions_angstrom": {"As": [[13.98, 9.83, 0.26], [2.61, 3.12, 11.33], [7.6, 12.45, 0.92], [5.8, 8.0, 10.21], [9.04, 13.41, 4.8], [3.48, 6.86, 8.14], [0.22, 2.87, 8.75], [12.11, 10.33, 10.19], [7.53, 7.32, 3.69], [5.95, 6.41, 0.38]], "Sb": [[6.57, 5.15, 9.23], [4.88, 9.45, 2.16], [12.84, 6.28, 2.52], [9.85, 4.94, 7.14], [0.3, 3.81, 0.2], [2.62, 6.65, 12.23], [1.65, 1.89, 4.14], [12.78, 1.58, 11.08], [5.4, 0.26, 12.47], [10.94, 12.3, 13.44], [1.67, 10.45, 10.27], [11.02, 8.99, 4.7], [3.88, 1.91, 0.81], [10.87, 2.43, 4.06], [9.59, 6.93, 10.84], [12.81, 7.25, 8.65], [4.39, 4.94, 3.63], [6.89, 2.67, 5.87], [1.54, 12.61, 13.11], [11.58, 4.59, 13.63]], "Se": [[4.29, 2.25, 3.72], [7.83, 13.11, 12.05], [13.18, 12.08, 0.42], [11.08, 4.51, 1.63], [0.55, 4.16, 12.12], [8.73, 4.17, 4.75], [2.74, 1.27, 12.88], [11.45, 6.61, 5.7], [3.78, 7.31, 1.04], [6.42, 2.14, 13.69], [10.68, 12.48, 3.14], [7.88, 5.07, 11.45], [2.82, 4.31, 0.75], [9.15, 1.63, 2.13], [10.2, 0.66, 5.92], [5.33, 8.01, 4.38], [4.31, 4.7, 12.04], [9.16, 12.41, 8.51], [10.9, 9.0, 8.48], [1.73, 10.2, 14.26], [0.45, 0.78, 9.91], [2.12, 7.63, 6.33], [13.28, 1.8, 7.26], [4.36, 9.08, 8.57], [10.59, 10.14, 12.03], [13.5, 8.48, 10.86], [6.42, 4.62, 1.93], [7.34, 8.24, 1.35], [11.55, 13.88, 10.37], [4.45, 13.28, 0.02], [12.56, 3.78, 6.2], [13.19, 0.8, 3.45], [6.34, 13.3, 6.48], [11.19, 8.36, 2.14], [4.61, 8.35, 12.24], [9.41, 10.91, 0.51], [3.41, 12.09, 11.35], [14.34, 12.03, 11.27], [7.51, 9.54, 10.65], [1.43, 0.99, 1.66], [8.0, 2.96, 8.31], [10.14, 6.66, 13.46], [8.49, 9.09, 5.01], [13.63, 0.71, 13.33], [8.15, 6.81, 7.97], [7.17, 11.36, 3.05], [10.06, 2.39, 13.12], [1.7, 6.62, 9.76], [1.82, 11.6, 7.93], [14.18, 6.38, 0.25], [11.47, 5.28, 9.79], [7.68, 0.28, 3.35], [5.46, 4.84, 6.05]], "Te": [[1.98, 12.7, 2.57], [3.99, 0.84, 7.74], [14.27, 10.55, 6.98], [1.14, 4.89, 3.55], [14.23, 9.3, 2.91], [0.39, 5.65, 6.13], [5.84, 11.25, 13.91], [12.98, 12.97, 4.16], [5.09, 12.62, 4.39], [2.25, 10.08, 3.69], [5.8, 1.48, 9.69], [12.54, 12.68, 6.96], [2.48, 3.13, 7.33], [6.92, 11.34, 8.37], [9.02, 14.45, 10.28], [11.38, 0.96, 0.22], [2.19, 13.64, 5.17]]}}, "density": {"method": "The volume that VASP's r²SCAN+rVV10 gave after the learned potential's quench.", "known_error": "It was about 4% under the measured density in 32 chalcogenide glasses and films.", "g_per_cm3": 5.14}, "thermal_conductivity": {"method": "Calculated by the harmonic theory of Allen and Feldman, in r²SCAN+rVV10 without spin, by our plane-wave PAW DFT code. That relaxed the cell's atoms again at its volume, to 0.003 eV/Å, and found its force constants by perturbation theory, at 300 eV and Γ. They were interpolated to 4×4×4 wavevectors. The long-ranged forces of the Born charges are left out in this cell, where the filled and empty levels at that k-point, which may be a defect's, lie within 0.5 eV, and the levels there are smeared by 0.05 eV. A mode's diffusivity sums its couplings to the others by the heat flux, and we gave that sum's delta function a Gaussian's standard deviation of 0.32 meV, which is four spacings of the lower half of the modes. The modes have Bose–Einstein statistics, and the structure is frozen at every temperature. Anharmonicity, the long free paths of sound waves, any electrons' heat and a film's interfaces are left out.", "known_error": "It usually reads low, and it failed its check on changes. For about 35 chalcogenide glasses and films at room temperature, it gave a median of about 0.75 of the measured value, and 0.6 to 1.15 for eight in ten. Most bulk selenides read about 0.7, as did Ge₂Sb₂Te₅, the best-measured film, while one laboratory's films and two Te-rich glasses mostly read high. It followed the changes among bulk Ge–Ga–Se glasses, but among like tellurides it did worse than assuming none. Other temperatures are unchecked, and many such glasses soften or crystallise below 600 K.", "at_300_k_w_per_m_k": 0.15, "along_x_y_and_z_at_300_k_w_per_m_k": [0.159, 0.145, 0.148], "by_temperature_w_per_m_k": {"100 K": 0.14, "150 K": 0.146, "200 K": 0.148, "250 K": 0.15, "300 K": 0.15, "400 K": 0.151, "500 K": 0.151, "600 K": 0.152}}, "run_times": ["r²SCAN+rVV10 relaxation, perturbation theory and Allen–Feldman sums in our DFT code (100 atoms): 1,027 s on 16 vCPUs (AMD EPYC)."]}